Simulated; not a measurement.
{"formula": "Zr2Rh2Zn", "space_group": "Immm", "property": "orbital make-up of the electronic states", "method": {"name": "r²SCAN, with Löwdin's projections of the states", "program": "our DFT code", "known_error": "In our tests on 61 crystals, our DFT code and VASP agreed within 0.05 eV on a centre and 1 point on a share nine times in ten, but another choice of orbitals often changes a share by 10 to 60% of itself, and typically moves a centre by 0.1 eV, or by 0.3 for an early metal's d and 0.7 for a metal's p."}, "notes": ["Our DFT code projects the states on free atoms' orbitals, made orthogonal by Löwdin's method, and our own script averages over energy, so counts and shares are approximate.", "A shell's centre is the mean energy of the middle 80% of its filled states, over all its element's atoms, and its marks are the means around their 10% and 90% points. Its count includes its share of the bonds, so a formally empty shell has one too.", "In our tests against measurement (in arXiv:1505.05245 and arXiv:2007.11150), r²SCAN put the d states of Zn and Cd 1.6 to 3.2 eV too high.", "Energies are from the Fermi level, and states are counted down to −12 eV, or −17 for Zr 4d and Zn 3d. A shell may have gaps between its marks, so its centre is a mean and needn't be a level. Weight in a distant band can pull a mark far out, and the centre too.", "Densities of states are of both spins, and are converged to about 5%, except beside narrow peaks and in dips. Those at the Fermi level are averaged over about 0.1 eV, so beside a steep edge they take in its tail.", "The rest of the states lies in shells that aren't named, such as most elements' outer s, or in no orbital, as between the atoms. Most metals' empty p shells aren't projected on, so their neighbours' counts and shares take in part of that weight."], "structure": {"cell": {"a": 4.219, "b": 5.56, "c": 7.498}, "sites": [["Zr", "4i", 0, 0, 0.2991], ["Rh", "4g", 0, 0.263, 0], ["Zn", "2b", 0, 0.5, 0.5]], "relaxed_in": "r²SCAN", "starting_structure": "a calculated one from the Alexandria database"}, "values": {"filled_shells": {"Zr 4d": {"electrons_per_atom": 3.0, "centre_eV": -2.44, "lower_mark_eV": -4.7, "upper_mark_eV": -0.3}, "Rh 4d": {"electrons_per_atom": 8.4, "centre_eV": -2.99, "lower_mark_eV": -4.4, "upper_mark_eV": -1.4}, "Zn 3d": {"electrons_per_atom": 9.9, "centre_eV": -7.32, "lower_mark_eV": -7.4, "upper_mark_eV": -7.0}}, "states_at_the_fermi_level_per_eV_per_atom": 0.82, "mean_states_per_eV_per_atom_in_ranges_from_the_fermi_level": {"−1.5 to 0 eV": 0.62, "−0.3 to 0 eV": 0.63, "0 to 0.3 eV": 0.75, "0 to 1.5 eV": 0.75}, "shares_at_the_fermi_level_percent": {"Zr 4d": 64, "Rh 4d": 18, "the rest": 18}, "states_at_the_fermi_level_per_eV_per_atom_of_its_element": {"Zr 4d": 1.32, "Rh 4d": 0.36, "Zn 3d": 0.016}}, "ground_state": {"method": "r²SCAN", "program": "our DFT code", "energy_above_hull_meV_per_atom": 74, "magnetic_order": "none"}, "notes_on_the_results": {"notes": ["Within 1.5 eV of the Fermi level the density of states, per eV and atom and averaged over about 0.1 eV, is highest (1.04) at +0.90 eV. Within 1.5 eV of the Fermi level it is lowest (0.50) at −1.45 eV."]}, "run_times": {"this_property": ["Our DFT code, r²SCAN single point with density of states (5 atoms, 11×11×11 k-mesh, 20×20×20 k-mesh for the density of states): 26 s on 16 vCPUs (AMD EPYC)."]}}